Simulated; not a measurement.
{"step": "SiH3Cl* → SiH2Cl* + H*", "face": "MnP-type RhSi(011)", "about": "Part of a network of reactions for the thermal atomic layer deposition of RhSi on itself. The slab was cut from the crystal at rev-vdW-DF2's lattice (a = 5.570, b = 3.107, c = 6.393 Å), and is 7.0 Å thick, with its lowest 50% of atoms held and Si outermost. In rev-vdW-DF2 it had the lowest surface energy of 38 endings of 9 low-index faces that aren't polar, each in its smallest cell, at chemical potentials midway between those of the film's equilibria with its two neighbouring solids. In rev-vdW-DF2's tests of this slab with Cl, CO and an adatom, a finer k-mesh than the energies' moved an energy of adsorption by up to 0.02 eV (1.2%), and more held layers by 0.05 eV (3.8%), where the percentages are of those energies' mean size. The film is taken to be this form of the crystal, though it may grow in another, or be amorphous.", "method": "Plane-wave PAW DFT in our DFT code. rev-vdW-DF2 made the structures and vibrations, from starts that learned potentials proposed, and r²SCAN+rVV10, optB88-vdW and RPBE are single points on those structures. optB88-vdW is close kin to rev-vdW-DF2, so their agreement shows little, and RPBE has no dispersion, so it binds large fragments too weakly. A star marks what is adsorbed. Each fragment is alone in its cell on a clean face, where a film that grows is crowded and rough. Energies are electronic, with no zero-point energy unless they say so. The slab is Rh48Si48, with its lowest 48 atoms held, in a cell of 1.58 nm² by 25 Å, with a dipole correction. Its k-mesh is 2×2 shifted for structures and 2×2 shifted for energies, which are extrapolated from a Gaussian smearing of 0.2 eV. Each energy had a search for lower electronic states. rev-vdW-DF2's also tested for a magnet, and the other methods have spin only where it found one. Wavenumbers are with the slab held still, so by the reduced mass the stretch of a bond to one of its atoms is too low, by up to about half where that atom is much the lighter. Reactants and products are each at their lowest found, and apart, from runs that aren't among those timed here. For a metal complex that any cycle doses, a whole silane, H2, O2, O3 and N2O, that is only among the forms in which it lands from the gas. Free molecules and solids were relaxed in rev-vdW-DF2 too, in cells and meshes of their own, and each method has one cutoff for them and the slab. Atoms count as bonded within 1.22 times the sum of their covalent radii plus 0.1 Å, and hollows of different stacking aren't told apart.", "search": "The learned potential PET-MAD began 18 scans and 40 guesses with the bonds half made, and refined the lowest, which it also tried at 24 other places. Another learned potential climbed from 32 copies of the lowest tops. DFT tried 4 of the lowest paths, and a lower one may exist. Moves between sites and conformers are taken to be faster than the step. One calculator jumped between all these structures, which is the likely cause of any warning on its trajectory's energy.", "known_errors": ["Against 15 barriers of small molecules on Ru, Rh, Ir and NiAl, derived from measurements (three are those of functionals that match molecular beams, one of them RPBE), the mean absolute error was 0.41 eV (46% of the mean size) in rev-vdW-DF2, 0.50 (55%) in r²SCAN+rVV10, 0.35 (39%) in optB88-vdW and 0.16 (18%) in RPBE. On average rev-vdW-DF2 put the 7 from the gas 0.56 eV (77%) too low, the 5 splittings on the surface 0.29 eV (31%) too low and the 3 recombinations 0.28 eV (22%) too high. In rev-vdW-DF2, 29 differences between them of over 0.2 eV (0.87 on average) were 58% off, and 86% had the right sign. So rev-vdW-DF2 missed our pass mark (0.2 eV and 25%, with differences under 50% off and 85% right in sign). RPBE met it. Trends between faces are barely tested. No measured case had a halogen, a precursor or a large ligand, or was on Mo or a silicide.", "A random 162 steps were searched again on PET-MAD alone, about three times as hard and from another seed. In rev-vdW-DF2 its top was over 0.1 eV lower (about 14% of a typical barrier) in 24, and that much higher in 11. Only 10 of the lower ones were converged saddles that lead to the products, and those were at most 0.5 eV lower.", "As a test of the program alone, VASP made r²SCAN+rVV10 single points on the same structures for 1099 steps of smaller fragments without spin. Its barriers differed from our DFT code's by a mean 0.004 eV (0.6% of their mean size), and by at most 0.03."], "outcome": "The top is a saddle that was converged on DFT's forces, with a negative curvature along its mode. DFT relaxations from its two sides gave the structures before and after it. Those could stop at 0.05 eV/Å, so either may be a shelf and no true minimum.", "top_above_the_reactants_eV": {"rev-vdW-DF2": 0.18, "r²SCAN+rVV10": 0.2, "optB88-vdW": 0.13, "RPBE": 0.17, "range": "0.07 eV, 41% of their mean size (0.07 eV without RPBE)"}, "top_above_the_free_molecule_eV": {"rev-vdW-DF2": -0.43, "r²SCAN+rVV10": -0.49, "optB88-vdW": -0.42, "RPBE": 0.25, "range": "0.74 eV, 186% of their mean size (0.07 eV without RPBE)", "signs": "differ, but only by RPBE's"}, "reaction_energy_eV": {"rev-vdW-DF2": -1.09, "r²SCAN+rVV10": -1.2, "optB88-vdW": -1.06, "RPBE": -0.97, "range": "0.23 eV, 21% of their mean size (0.14 eV without RPBE)", "signs": "agree"}, "rates": {"about": "By transition-state theory, at kT/h over the highest in free energy of the top and the two sides, with no tunnelling, diffusion or count of equivalent paths. Where two fragments meet, a constant is per site, and is to be multiplied by both coverages. The adsorbate's atoms vibrate harmonically on a rigid slab, with imaginary modes and those under 50 cm⁻¹ raised to that, which understates the entropy of what is loosely bound.", "°C": [200, 300, 400], "forward": {"rev-vdW-DF2_zero_point_change_to_the_top_eV": 0.0, "rev-vdW-DF2_prefactor_over_the_top_at_300_°C_per_s": "4.7e+12", "log10_rate_constant_per_s": {"rev-vdW-DF2": [10.7, 11.1, 11.3], "r²SCAN+rVV10": [10.5, 10.9, 11.1], "optB88-vdW": [11.2, 11.5, 11.6], "RPBE": [10.8, 11.1, 11.4], "range": [0.7, 0.6, 0.5], "range_without_RPBE": [0.7, 0.6, 0.5]}}, "backward": {"rev-vdW-DF2_zero_point_change_to_the_top_eV": 0.0, "rev-vdW-DF2_prefactor_over_the_top_at_300_°C_per_s": "3.2e+13", "log10_rate_constant_per_s": {"rev-vdW-DF2": [0.0, 2.4, 4.1], "r²SCAN+rVV10": [-1.5, 1.2, 3.0], "optB88-vdW": [0.7, 3.0, 4.6], "RPBE": [1.3, 3.5, 5.0], "range": [2.8, 2.3, 2.0], "range_without_RPBE": [2.2, 1.8, 1.6]}}, "from_the_gas": {"about": "Of an ideal gas that is trapped at every collision, and then either leaves or takes this step, on 15 sites a nm².", "collisions_per_site_and_s_at_10_Pa": [9900.0, 9000.0, 8300.0], "log10_chance_per_collision": {"rev-vdW-DF2": [0.0, -0.2, -0.4], "r²SCAN+rVV10": [0.0, -0.1, -0.2], "optB88-vdW": [-0.1, -0.2, -0.5], "RPBE": [-6.4, -5.8, -5.3], "range": [6.4, 5.7, 5.1], "range_without_RPBE": [0.1, 0.1, 0.3]}}}, "in_rev-vdW-DF2": {"apart": {"SiH3Cl*": "Si to 1 Rh; H to 1 Rh", "H*": "H to 1 Si", "SiH2Cl*": "Si to 2 Rh; H to 1 Rh; Cl to 1 Si"}, "along_the_path": {"before": {"eV_against_the_top_on_the_structures_mesh": -0.02, "parting_Si1–H3_Å": 1.53, "bonded": "H to 1 Rh"}, "top": {"eV_against_the_top_on_the_structures_mesh": 0.0, "parting_Si1–H3_Å": 1.59, "bonded": "Si to 1 Rh; H to 1 Rh"}, "after": {"eV_against_the_top_on_the_structures_mesh": -0.55, "parting_Si1–H3_Å": 2.21, "bonded": "Si to 1 Rh and 1 Si; H to 2 Rh; Cl to 1 Si"}}, "at_the_top": {"bonds_to_the_slab_Å": {"Si1–Rh(s)": [2.79], "H3–Rh(s)": [1.74]}, "own_bonds_Å": {"Si1–H2": 1.49, "Si1–H3": 1.59, "Si1–H4": 1.49, "Si1–Cl5": 2.1}, "bader_charge_e": -0.02, "bader_charges_e": {"Si1": 2.52, "H2": -0.64, "H3": -0.53, "H4": -0.63, "Cl5": -0.74}, "work_function_eV": {"clean": 4.84, "with_it": 4.77}, "d_band_centre_of_the_bonded_atoms_when_clean_eV": -2.07, "largest_move_of_a_slab_atom_Å": 0.2, "wavenumbers_cm-1": "45i 31 44 103 130 332 459 469 618 762 878 1290 1572 2134 2158", "structure_Å": "Si1 0.00 0.00 2.22; H2 -1.29 -0.62 1.82; H3 0.79 1.02 1.29; H4 -0.21 0.93 3.37; Cl5 1.28 -1.47 2.99; Rh(s) 1.01 0.44 -0.34"}}, "run_times": ["a search for a fragment's poses with the learned potential PET-MAD (101 atoms): 338 s on 16 vCPUs (AMD EPYC).", "a search for a step's saddles with the learned potential PET-MAD (101 atoms): 879 s on 16 vCPUs (AMD EPYC).", "rev-vdW-DF2 search for a saddle and its ends in our DFT code, with the learned potential PET-MAD choosing the steps, 2 runs (101 atoms): 307 to 900 s each on 16 vCPUs (AMD EPYC).", "rev-vdW-DF2 relaxation of a slab in our DFT code (96 atoms): 34 s on 16 vCPUs (AMD EPYC).", "rev-vdW-DF2 single point on a slab in our DFT code, with a search for lower electronic states, 3 runs (96 to 101 atoms): 30 to 345 s each on 16 vCPUs (AMD EPYC).", "r²SCAN+rVV10 single point on a slab in our DFT code, with a search for lower electronic states, 2 runs (96 to 101 atoms): 138 to 149 s each on 16 vCPUs (AMD EPYC).", "optB88-vdW single point on a slab in our DFT code, with a search for lower electronic states, 2 runs (96 to 101 atoms): 26 to 58 s each on 16 vCPUs (AMD EPYC).", "RPBE single point on a slab in our DFT code, with a search for lower electronic states, 2 runs (96 to 101 atoms): 19 to 21 s each on 16 vCPUs (AMD EPYC).", "searches for saddles and their ends with a learned potential, and not DFT (101 atoms): 19 s on one shared H100.", "rev-vdW-DF2 force constants of an adsorbate by finite differences in our DFT code (101 atoms): 575 s on 16 vCPUs (AMD EPYC)."]}